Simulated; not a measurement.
{"material": "amorphous Sn₅₁Ga₃₀Hf₁₉ oxide", "nominal_atomic_percent": {"Ga": 10.53, "Hf": 6.67, "O": 64.91, "Sn": 17.89}, "how_its_cells_were_made": "The learned potential PET-MAD-S 1.6 cooled 6 melts of about 101 atoms (starting temperature 3300 to 3600 K) at 73 to 80 K/ps, with its pressure corrected to DFT's, to 45% of their starting temperature, and then to 300 K in a few ps. VASP, in r²SCAN+rVV10 without spin, then relaxed each glass's atoms and volume at 0 K. Springs kept the hot anions from pairing. So fast a quench leaves more disorder than a real glass has, and the composition may really crystallise or unmix.", "cell": "Number 4 of 6. One cell's values scatter about the glass's.", "atoms_in_the_cell": {"Ga": 10, "Hf": 7, "O": 65, "Sn": 18}, "structure": {"method": "A learned potential's quench, last relaxed in r²SCAN+rVV10 by our DFT code.", "cubic_cell_side_angstrom": 10.679, "positions_angstrom": {"Ga": [[2.44, 2.89, 4.9], [0.91, 7.77, 2.2], [9.09, 6.76, 4.54], [2.08, 10.11, 7.76], [6.09, 1.58, 8.85], [5.41, 2.69, 6.28], [0.01, 5.89, 6.91], [4.38, 3.92, 2.3], [6.82, 4.93, 3.61], [5.69, 5.04, 9.11]], "Hf": [[7.32, 9.96, 6.1], [2.75, 2.96, 7.89], [4.86, 9.49, 8.73], [8.36, 3.96, 7.09], [6.46, 1.47, 3.52], [7.26, 2.75, 0.69], [9.05, 5.62, 1.4]], "O": [[8.84, 3.88, 0.07], [1.68, 5.15, 7.0], [9.76, 2.15, 8.11], [3.75, 3.5, 6.12], [1.11, 8.85, 0.7], [4.97, 0.07, 3.25], [4.53, 2.09, 7.96], [4.64, 8.2, 2.11], [3.08, 8.82, 4.54], [3.2, 4.09, 3.66], [7.77, 1.31, 9.92], [10.53, 4.07, 1.85], [0.22, 6.89, 5.28], [7.86, 0.26, 4.34], [6.56, 5.22, 7.38], [8.48, 9.21, 9.66], [8.17, 2.34, 2.55], [1.35, 6.11, 0.95], [1.36, 2.47, 6.48], [5.09, 5.69, 2.78], [2.19, 6.78, 9.23], [10.4, 1.16, 4.11], [5.72, 8.87, 5.43], [10.23, 7.39, 8.03], [8.73, 4.95, 3.54], [8.96, 5.63, 6.14], [6.99, 6.29, 9.84], [1.6, 3.75, 9.53], [6.99, 6.51, 4.58], [5.0, 0.43, 10.05], [7.63, 7.55, 1.65], [0.94, 10.35, 6.25], [2.86, 0.38, 1.32], [10.03, 6.87, 2.68], [7.52, 8.06, 7.24], [4.64, 5.78, 10.67], [2.91, 3.96, 1.19], [10.58, 1.3, 10.51], [2.92, 9.45, 9.43], [5.82, 8.77, 10.67], [4.25, 6.38, 5.59], [6.69, 0.32, 1.53], [2.15, 6.72, 3.26], [9.05, 0.02, 7.01], [3.83, 4.8, 8.55], [0.39, 9.81, 9.04], [6.26, 3.36, 4.5], [5.56, 2.61, 1.94], [0.82, 3.8, 4.23], [9.65, 6.85, 10.49], [4.83, 7.47, 7.98], [7.11, 4.9, 1.61], [6.42, 10.49, 7.9], [0.65, 9.19, 3.47], [2.02, 8.16, 7.06], [6.95, 2.57, 7.35], [9.73, 4.7, 8.38], [8.82, 8.67, 4.83], [5.78, 0.97, 5.49], [2.88, 1.18, 4.55], [9.17, 2.88, 5.58], [6.09, 3.39, 9.87], [9.34, 10.0, 1.62], [2.02, 1.15, 8.7], [3.81, 10.19, 7.07]], "Sn": [[10.44, 1.35, 6.18], [5.87, 6.86, 1.04], [9.32, 0.32, 9.03], [1.58, 4.82, 2.62], [8.4, 7.27, 8.85], [10.4, 3.23, 9.71], [2.71, 5.25, 10.37], [9.72, 3.12, 3.59], [3.1, 6.48, 7.37], [4.7, 10.33, 1.28], [0.61, 7.85, 9.73], [1.67, 0.12, 10.48], [9.52, 10.09, 3.54], [4.12, 10.47, 5.09], [7.68, 9.41, 0.81], [6.09, 6.96, 6.33], [1.2, 8.59, 5.29], [4.03, 7.22, 3.76]]}}, "density": {"method": "The volume that VASP's r²SCAN+rVV10 gave after the learned potential's quench.", "known_error": "It was 4% from the measured density (root mean square) in 45 oxide glasses and dense films.", "g_per_cm3": 6.99}, "thermal_conductivity": {"method": "Calculated by the harmonic theory of Allen and Feldman, in r²SCAN+rVV10 without spin, by our plane-wave PAW DFT code. That relaxed the cell's atoms again at its volume, to 0.003 eV/Å, and found its force constants by perturbation theory, at 500 eV and Γ. They were interpolated to 4×4×4 wavevectors, with the long-ranged forces of the Born charges. A mode's diffusivity sums its couplings to the others by the heat flux, and we gave that sum's delta function a Gaussian's standard deviation of 1.1 meV, which is four spacings of the lower half of the modes. The modes have Bose–Einstein statistics, and the structure is frozen at every temperature. Anharmonicity, the long free paths of sound waves, any electrons' heat and a film's interfaces are left out.", "known_error": "It usually reads low, and it failed its check on films. For about 55 bulk oxide glasses at room temperature, it gave a median 0.8 of the measured value, and 0.65 to 1.1 for eight in ten. About a quarter of those were measured as diffusivities, which we multiplied by our own heat capacities. For 19 oxide and nitride films the median was 0.8 too, but that range was 0.5 to 1.6, and it predicted the changes between one laboratory's films no better than assuming none. In–Zn and In–Ga–Zn oxides read 0.45 to 0.75, and no oxide of Hf or Zr could be checked. Other temperatures are nearly unchecked, and the cold values can be much lower still, as Si₃N₄'s was at 100 K.", "at_300_k_w_per_m_k": 0.83, "along_x_y_and_z_at_300_k_w_per_m_k": [0.864, 0.782, 0.843], "by_temperature_w_per_m_k": {"100 K": 0.423, "150 K": 0.577, "200 K": 0.69, "250 K": 0.772, "300 K": 0.83, "400 K": 0.902, "500 K": 0.942, "600 K": 0.966}}, "dielectric_response": {"method": "Perturbation theory in r²SCAN+rVV10 by our DFT code, on a shifted 2×2×2 mesh, with the ions' part from the harmonic modes at Γ. One soft mode can dominate that part in a cell.", "known_error": "These weren't themselves checked against measurements. In 356 oxide cells both constants were a median 2% above those of a method in VASP, whose static constant erred by about 25% against measured oxides. That one was 1.6 to 1.8 times too high for five of nine films with much La or Zr, and only 0.4 to 0.6 of the four highest measured constants, those of Nb₂O₅, SrTa₂O₆, LaLuO₃ and a bismuth borate.", "electronic_dielectric_constant": 4.17, "static_dielectric_constant": 14.9, "mean_born_charges_e": {"Ga": 3.2, "Hf": 4.92, "O": -2.16, "Sn": 4.1}}, "run_times": ["r²SCAN+rVV10 relaxation, perturbation theory with a field and Allen–Feldman sums in our DFT code (100 atoms): 826 s on 16 vCPUs (AMD EPYC)."]}